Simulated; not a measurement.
{"property": "capture of carriers at a defect's level", "host": "wurtzite AlN", "formula": "AlN", "space_group": "P6_3mc", "defect": "C on a site of N next to a vacancy of N", "symbol": "C_N–v_N", "level": "(-1/-2)", "series": ["Capture at the levels of C_N–v_N in wurtzite AlN", "Capture at the (-1/-2) level of C_N in wurtzite AlN, alone and with a neighbouring defect", "Capture at the (-1/-2) level of v_N in wurtzite AlN, alone and with a neighbouring defect"], "method": "Every value is calculated by DFT, and not measured, in our plane-wave PAW DFT code. Each is under its method's name: the screened hybrid HSE06; DD-r²SCAN, which is r²SCAN with a share of 1/ε∞ = 0.236 of unscreened exact exchange; the middle-range hybrid HISS; or plain r²SCAN, whose gap is too narrow. The cell has 160 sites, on r²SCAN's lattice, with one mean-value k-point and smooth cutoffs centred on 480 eV (HSE06 and HISS) and 510 eV (DD-r²SCAN and r²SCAN). Each charge's start came from a search of many sites, shapes and spins in r²SCAN and HSE06, on an earlier build. HSE06 relaxed those starts. To find two states that a downhill path joins, one charge's structure is then given the other charge and relaxed. Each method relaxed both states at those spins, and followed each along the line through the minima, with closed shells kept unpolarised. Lower electronic states were searched for at both minima's structures, and not at the other points. The points take a looser SCF tolerance than the default, which moved a test's energy by under 0.2 meV. Where the carrier leaves its orbital on the defect, the difference of the two curves is extended as a straight line. Levels have Kumagai and Oba's correction (Phys. Rev. B 89, 195205), and count from that method's own band edges. The ions beyond the cell are added, as a second vibration that a point charge displaces, to the relaxation energies, Huang–Rhys factors, light, barriers and cross-sections. Cross-sections follow Alkauskas, Yan and Van de Walle (Phys. Rev. B 90, 075202), on each method's anharmonic curves. All take HSE06's electron–phonon coupling with the bands within 26 meV of the edge, uncorrected for the cell's charge, and a point charge's Sommerfeld factor at HSE06's harmonic mean mass. That analysis is by our own code. There is no spin–orbit coupling, dispersion term, vibrational entropy or narrowing of the gap by vibrations.", "lab_check": {"result": "This kind missed most of the marks that were set before it was compared with measurements. Only its levels passed. The figures are HSE06's, mostly for Si, Ge and GaN, and no gate oxide or silicon nitride was checked.", "levels": "Passed in HSE06 and DD-r²SCAN, and missed in the other two. 55 of 57 were found, and missed by 0.13 eV on average (10% of the gap), and by up to 0.67. DD-r²SCAN's missed by 0.13, HISS's by 0.18 and r²SCAN's by 0.28. Differences within a host missed by 0.14 eV, which is 90% of their mean size, though those over 0.2 eV had the right sign in 93% of pairs. The only three in oxides (Ga₂O₃ and ZnO) were all about 0.4 eV too shallow (34 to 71% of their depth). HSE06's gaps of GaN and AlN are 8% too narrow, and the other hybrids' 5 to 16% too wide. Oxides' gaps may be further off.", "relaxation_energies": "Missed. 20 were too large by 0.17 eV on average (53% of the measured mean), as an offset and not a factor, and the other hybrids' were larger still. In GaN about 0.07 eV of that comes from how the measured ones are defined. Changes within a host were good to 28%, and those over 0.1 eV had the right sign in 96% of pairs. Ten phonon energies were 37% too low, largely as they leave out the ions beyond the cell.", "light": "Missed. All 16 energies were too low, by 0.45 eV on average (17%; DD-r²SCAN's missed by 12% and HISS's by 11%) and by up to 1.3 in ZnO, though changes over 0.2 eV within a host all had the right sign. Ten widths in GaN were within 11% on average, but their order was unreliable.", "cross_sections": "Missed badly. 30 of 44 got a value. The 16 that release under three times their relaxation energy were off by a median factor of 10, and by up to 10⁵. The other 14 were off by a median factor of about 6,000, and by up to 10¹⁰ or more, nearly all too low, as were all 7 at attractive centres.", "barriers": "Missed. The cross-sections' own had a value for only 11, which missed by 0.02 eV on average, or as much as their size. Of the 16 classical barriers on the curves, 8 were under 0.1 eV, and the rest were 0.12 to 2.3 eV. So a high barrier or a small cross-section here doesn't show that the real capture is slow."}, "known_error": "A random sample, of 69 levels of 25 defects, was repeated in HSE06 in a cell about twice as large, at one k-point. In gaps over 2 eV the levels moved by 0.3% of the gap on average, the relaxation energies by 1.5% of their mean and the barriers by 5% of theirs. In narrower gaps those were 1.3%, 7% and 27%, the last mostly in a few cases. Cross-sections typically moved under twofold, but at worst by over 10⁵ (in Ge). By the later, fuller set of those repeats, about one in nine distances between the minima, and one in seven Huang–Rhys factors, moved by 10% or more. Searching 26 crossings in all coordinates changed their barriers by about 20% of their mean, and lowered 5 by over 0.1 eV. In a small cell, VASP's HSE06 repeated 172 sums of the two relaxation energies to 0.3% of their mean in the wider gaps, and to 0.5% in the narrower. In one more it ended in another electronic state, and was 55% higher. A barrier that rests on an extended curve is rough. Searching 61 defects again, with three times the random moves, found a lower state at 7 of their 183 stable charges (4%).", "definitions": "Q is the mass-weighted distance along the straight line from the higher charge's minimum (x = 0) to the lower's (x = 1). A charge's relaxation energy is its energy at the other's structure above its own minimum. Its phonon energy is from the cell's curvature along Q about that minimum, and its Huang–Rhys factor counts the phonons in its relaxation. A barrier on the curves is the least classical energy at which the two states meet, with the carrier at its band's edge. Tunnelling or a crossing off the line can make a real activation energy far lower, and a repulsive centre's field adds to it. Marcus's is (released − λ)²/4λ, for the mean relaxation energy λ, where the two are within twofold. A capture is inverted if it releases more than the final charge's relaxation energy. Light's energies are vertical ones, between the level and that band's edge. They're given where they lie in the gap and both charges keep the carrier on the defect, and don't show that it glows. A width is at half height, for a Gaussian. It takes one vibration along the line for all those in the cell, and so is narrower than they would give wherever soft and stiff ones both take part. A cross-section is for direct capture by many phonons alone, into one final structure, and is the coefficient over √(3kT/m), with the density-of-states mass. It leaves out capture through excited or hydrogen-like states, other vibrations, Auger capture and light, so a real one can be far larger. The carrier is taken to be in its band, though many oxides trap holes by themselves. A host's atom between the sites, with an empty site beside it, has sometimes just swung aside by about 1 Å, with its bonds whole. A small v is a vacancy.", "notes_with_values_in_HSE06_unless_they_name_another_method": ["Some of these results are doubtful; see the notes after them."], "band_gap_eV": {"HSE06": 5.59, "DD-r²SCAN": 6.65, "HISS": 6.62, "r²SCAN": 4.91}, "level_above_valence_band_eV": {"HSE06": 5.16, "DD-r²SCAN": 5.86, "HISS": 5.81, "r²SCAN": 4.69}, "distance_between_the_minima_u½Å": {"HSE06": 1.42, "DD-r²SCAN": 1.44, "HISS": 1.44, "r²SCAN": 1.41}, "longest_move_of_an_atom_Å": {"HSE06": 0.11, "DD-r²SCAN": 0.11, "HISS": 0.11, "r²SCAN": 0.11}, "part_of_each_relaxation_energy_from_ions_beyond_the_cell_eV": 0.2, "states": [{"charge": -1, "net_spin_μB": 1, "structure_in_HSE06": "One C lies on a 4-fold site of N, with 4 Al at 1.90 to 1.92 Å. A 4-fold site of N is empty, 2.99 Å from the C.", "relaxation_energy_eV": {"HSE06": 0.81, "DD-r²SCAN": 0.86, "HISS": 0.88, "r²SCAN": 0.8}, "phonon_energy_meV": {"HSE06": 50, "DD-r²SCAN": 51, "HISS": 51, "r²SCAN": 50}, "Huang_Rhys_factor": {"HSE06": 14.0, "DD-r²SCAN": 15.0, "HISS": 15.0, "r²SCAN": 14.0}}, {"charge": -2, "net_spin_μB": 0, "structure_in_HSE06": "One C lies on a 4-fold site of N, with 4 Al at 1.91 to 1.96 Å. A 4-fold site of N is empty, 2.94 Å from the C.", "relaxation_energy_eV": {"HSE06": 0.78, "DD-r²SCAN": 0.83, "HISS": 0.85, "r²SCAN": 0.76}, "phonon_energy_meV": {"HSE06": 51, "DD-r²SCAN": 53, "HISS": 53, "r²SCAN": 51}, "Huang_Rhys_factor": {"HSE06": 13.0, "DD-r²SCAN": 14.0, "HISS": 14.0, "r²SCAN": 13.0}}], "electron_capture": {"reaction": "C_N–v_N(-1) + e⁻ → C_N–v_N(-2)", "centre": "repulsive", "energy_released_eV": {"HSE06": 0.44, "DD-r²SCAN": 0.79, "HISS": 0.81, "r²SCAN": 0.21}, "barrier_on_the_curves_eV": {"HSE06": 0.04, "DD-r²SCAN": 0.0, "HISS": 0.0}, "Marcus's_barrier_eV": {"HSE06": 0.04, "DD-r²SCAN": 0.0, "HISS": 0.0, "r²SCAN": 0.1}, "absorbed_light_that_frees_the_carrier_eV": {"HSE06": 1.25, "DD-r²SCAN": 1.65, "HISS": 1.69, "r²SCAN": 1.02}, "direct_multiphonon_cross_section_at_300_K_cm²": {"HSE06": 1.4e-18, "DD-r²SCAN": 5.5e-18, "HISS": 5.4e-18, "r²SCAN": 1.3e-19}, "its_range_among_the_hybrids_in_decades": 0.6, "in_HSE06": {"coupling_eV_per_u½Å": 0.017, "coupling_taken_at": "C_N–v_N(-2)", "Sommerfeld_factor_at_300_K": 0.0077, "coefficient_at_300_K_cm³_per_s": 2.9e-11, "cross_section_cm²": {"150 K": 3.1e-19, "450 K": 2.7e-18}, "its_activation_energy_near_300_K_eV": 0.05}}, "hole_capture": {"reaction": "C_N–v_N(-2) + h⁺ → C_N–v_N(-1)", "centre": "attractive", "energy_released_eV": {"HSE06": 5.16, "DD-r²SCAN": 5.86, "HISS": 5.81, "r²SCAN": 4.69}, "barrier_on_the_curves_eV": {"HSE06": "over 2.5", "DD-r²SCAN": "over 2.5", "HISS": "over 2.5", "r²SCAN": "over 2.5"}, "Marcus's_barrier_eV": {"HSE06": "over 2.5", "DD-r²SCAN": "over 2.5", "HISS": "over 2.5", "r²SCAN": "over 2.5"}, "emitted_light_eV": {"HSE06": 4.35, "DD-r²SCAN": 5.0, "HISS": 4.93, "r²SCAN": 3.89}, "its_width_at_0_K_eV": {"HSE06": 0.55, "DD-r²SCAN": 0.56, "HISS": 0.57, "r²SCAN": 0.55}, "doubts_on_the_cross_section": "In HSE06 the capture releases over three times its relaxation energy, where one vibration gives far too little, and other routes usually take over. An attractive centre often captures much faster through its hydrogen-like states.", "direct_multiphonon_cross_section_at_300_K_cm²": {"HSE06": "under 1e-24", "DD-r²SCAN": "under 1e-24", "HISS": "under 1e-24", "r²SCAN": "under 1e-24"}, "in_HSE06": {"coupling_eV_per_u½Å": 0.0066, "coupling_taken_at": "C_N–v_N(-1)", "Sommerfeld_factor_at_300_K": 32.0}}, "agreement_between_methods": {"the_level_lies": {"in the gap's upper half": "HSE06, DD-r²SCAN, HISS and r²SCAN"}, "the_lower_barrier_on_the_curves_is": {"the electron's": "HSE06, DD-r²SCAN, HISS and r²SCAN"}, "the_electron's_capture_is": {"not inverted": "HSE06, DD-r²SCAN, HISS and r²SCAN"}, "the_hole's_capture_is": {"inverted": "HSE06, DD-r²SCAN, HISS and r²SCAN"}, "range_of_λ_among_the_hybrids_as_percent_of_its_mean": 9}, "atoms_in_HSE06": {"orbital_that_takes_the_carrier": "By Löwdin's projections at x = 0.5 and one k-point, which can make like atoms differ, it has 16% on Al3 (mostly p), 16% on Al2 (mostly p), 16% on Al1 (mostly p) and 13% on Al7 (mostly p), and 4% on the half of the atoms that is furthest from the defect.", "bonds_and_near_distances_that_change_most_Å_from_-1_to_-2": ["Al7–Al3 2.958 → 2.757", "Al1–Al2 2.891 → 2.704", "N3–Al1 1.946 → 2.020", "N4–Al2 1.946 → 2.019", "Al1–Al7 3.149 → 3.100", "N2–Al3 1.908 → 1.953", "N1–Al3 1.908 → 1.953", "Al7–C1 1.918 → 1.958", "N5–Al8 1.874 → 1.840"], "shortest_distances_between_a_vacancy's_neighbours_Å": ["Al–Al 2.89 → 2.70 (3.11 in the perfect crystal)", "Al–Al 2.96 → 2.76 (3.07 in the perfect crystal)", "Al–Al 3.08 → 3.06 (3.07 in the perfect crystal)", "Al–Al 3.08 → 3.07 (3.07 in the perfect crystal)", "Al–Al 3.15 → 3.10 (3.11 in the perfect crystal)", "Al–Al 3.15 → 3.10 (3.11 in the perfect crystal)"], "columns": "atom | place at x = 0, in Å from the defect's middle | move to x = 1, in Å | moments at x = 0 and 1, in μB", "nearest_atoms": ["C1 | 0.00 -0.87 1.21 | 0.00 0.02 -0.05 | 0.00 0.00", "Al1 | 1.45 1.82 -0.57 | -0.09 0.04 0.04 | 0.15 0.00", "Al2 | -1.45 1.83 -0.57 | 0.09 0.04 0.04 | 0.15 0.00", "Al3 | 0.00 0.79 -3.08 | 0.00 -0.09 0.06 | 0.13 0.00", "Al4 | 0.00 0.91 1.86 | 0.00 0.02 -0.03 | 0.02 0.00", "Al5 | 1.55 -1.80 1.85 | -0.01 0.01 -0.02 | 0.00 0.00", "Al6 | -1.55 -1.80 1.85 | 0.01 0.01 -0.02 | 0.00 0.00", "Al7 | 0.00 -0.97 -0.70 | 0.00 0.05 -0.09 | 0.12 0.00", "N1 | 1.53 1.75 -3.68 | -0.01 -0.01 0.00 | 0.00 0.00", "N2 | -1.53 1.76 -3.68 | 0.01 -0.01 0.00 | 0.00 0.00", "N3 | 3.04 0.89 -1.19 | -0.03 0.01 0.02 | 0.00 0.00", "N4 | -3.04 0.89 -1.19 | 0.03 0.01 0.02 | 0.00 0.00", "N5 | 0.00 -0.98 -3.77 | 0.00 -0.06 -0.07 | 0.05 0.00", "Al8 | 0.00 -0.94 -5.64 | 0.00 -0.01 -0.03 | 0.01 0.00"]}, "curves_in_HSE06": {"columns": "x | Q in u½Å | the cell's energy in eV above its own minimum, of C_N–v_N(-1) | of C_N–v_N(-2). Brackets mark a point that the curve leaves out, as one charge's electrons are changing their state there or before it, and a dash one that wasn't obtained.", "points": ["-2.95 | -4.18 | 3.613 | –", "-1.59 | -2.26 | 1.275 | (2.897)", "-1.02 | -1.45 | 0.589 | (2.054)", "-0.48 | -0.69 | 0.136 | 1.207", "0.00 | 0.00 | 0.000 | 0.580", "0.25 | 0.35 | 0.037 | 0.335", "0.50 | 0.71 | 0.150 | 0.152", "0.75 | 1.06 | 0.341 | 0.039", "1.00 | 1.42 | 0.610 | 0.000", "1.48 | 2.09 | 1.354 | 0.149", "1.95 | 2.76 | 2.400 | 0.612", "2.42 | 3.43 | 3.758 | 1.413", "2.90 | 4.11 | 5.496 | 2.616"]}, "host_crystal": {"primitive_cell_Å": ["3.1071 0.0000 0.0000", "-1.5536 2.6908 0.0000", "0.0000 0.0000 4.9789"], "supercell_matrix": [[-4, 0, 0], [1, -2, 2], [2, 5, 0]], "nearest_image_Å": 12.4, "means_over_directions_in_r²SCAN": {"optical_permittivity": 4.24, "static_permittivity": 8.23, "mean_longitudinal_optical_phonon_meV": 113}, "masses_of_one_band_and_valley_in_HSE06": {"electron": {"density_of_states": 0.3, "harmonic_mean": 0.3}, "hole": {"density_of_states": 1.6, "harmonic_mean": 0.64}}}, "notes_on_the_results": {"notes_with_values_in_HSE06_unless_they_name_another_method": ["In the search for starts this pair at -2 lay above its separated parts at every Fermi level, so there it isn't bound, and would last only while they can't move."]}, "run_times": ["HSE06 relaxation and search for lower electronic states in our DFT code, 3 runs (159 atoms): 15 to 21 s each on one H100.", "HSE06 in our DFT code: both charges' relaxations, the points of both curves, and the searches for lower electronic states (159 atoms): 156 s on one H100.", "HSE06 relaxation of the perfect supercell, and band edges in the primitive cell, in our DFT code (160 atoms): 16 s on one H200.", "HSE06 electron–phonon couplings with the band edges in our DFT code (159 atoms): 89 s on one H100.", "DD-r²SCAN in our DFT code: both charges' relaxations, the points of both curves, and the searches for lower electronic states (159 atoms): 166 s on one H100.", "DD-r²SCAN relaxation of the perfect supercell, and band edges in the primitive cell, in our DFT code (160 atoms): 17 s on one H200.", "HISS in our DFT code: both charges' relaxations, the points of both curves, and the searches for lower electronic states (159 atoms): 224 s on one H100.", "HISS relaxation of the perfect supercell, and band edges in the primitive cell, in our DFT code (160 atoms): 34 s on one H200.", "r²SCAN in our DFT code: both charges' relaxations, the points of both curves, and the searches for lower electronic states (159 atoms): 585 s on 32 vCPUs (AMD EPYC 9755).", "r²SCAN relaxation of the perfect supercell, and band edges in the primitive cell, in our DFT code (160 atoms): 12 s on one H200."]}